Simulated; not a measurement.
{"formula": "SrCuGa", "space_group": "P-62m", "property": "relaxed structure and formation energy", "method": {"name": "r²SCAN", "program": "dft", "known_error": "On alloys and other crystals with few anions or none in our tests, it missed measured formation enthalpies by 0.05 eV per atom and volumes by 1.5% on average. Its competing phases and elements may have used any of our builds. Put on one zero, their energies agreed within 0.13 meV per atom in nine of ten, but about one magnetic run in fifty ended in another state."}, "notes": ["The hull is built from a list of measured and predicted phases of these elements, in the same method. Most of those were relaxed by a learned potential and then loosely by DFT, which in a few left the potential's cell as it was.", "In our tests the cohesive energies of 22 transition metals missed by 0.4 eV per atom on average, and a compound carries its elements' errors in proportion.", "The states at the Fermi level are averaged over about 0.1 eV.", "A label such as Cu1 counts that element's sites, in the structure's order.", "The formation energy is relative to fcc Sr (ferromagnetic in r²SCAN, unlike the real metal; the moments lower that metal by about 8 meV per Sr atom), fcc Cu and α-Ga."], "caution": "Some of these results are doubtful; see the notes after them.", "structure": {"cell": {"a": 7.351, "c": 4.219}, "sites": [["Sr", "3f", 0.4182, 0, 0], ["Cu", "1a", 0, 0, 0], ["Cu", "2d", "1/3", "2/3", 0.5], ["Ga", "3g", 0.7815, 0, 0.5]], "relaxed_in": "r²SCAN", "before_relaxation": {"source": "a guess, made by putting other elements into a known structure and scaling its cell", "space_group": "P-62m", "cell": {"a": 7.951, "c": 3.641}, "sites": [["Sr", "3f", 0.3848, 0, 0], ["Cu", "1a", 0, 0, 0], ["Cu", "2d", "1/3", "2/3", 0.5], ["Ga", "3g", 0.7184, 0, 0.5]]}}, "values": {"formation_energy_eV_per_atom": -0.206, "energy_above_hull_meV_per_atom": 147, "cohesive_energy_eV_per_atom": 3.05, "band_gap_eV": 0.0, "states_at_fermi_level_per_eV_per_atom": 0.5, "unenhanced_sommerfeld_coefficient_mJ_per_K2_per_mol_of_atoms": 1.18, "density_g_per_cm3": 5.57, "volume_Å3_per_atom": 21.94, "magnetic_order": "none", "dimensions_of_bonding": 3, "is_polar": false, "nearest_neighbours_Å": {"Cu–Ga": 2.65, "Sr–Cu": 3.05}, "neighbours": {"Sr": "5 Cu (4 at 3.05 and 1 at 3.07 Å) and 6 Ga at 3.40 Å", "Cu1": "6 Ga at 2.65 Å and 3 Sr at 3.07 Å", "Cu2": "3 Ga at 2.96 Å and 6 Sr at 3.05 Å", "Ga": "4 Cu (2 at 2.65 and 2 at 2.96 Å), 2 Ga at 2.78 Å and 6 Sr at 3.40 Å"}, "shortest_distances_of_other_pairs_Å": {"Sr–Sr": 3.82}, "lowest_mixture_of_other_formulas": [{"formula": "SrCu2Ga", "space_group": "R-3m", "share_of_atoms": 0.667, "formation_energy_eV_per_atom": -0.279, "structure_is_from": "the Materials Project"}, {"formula": "Sr8Ga7", "space_group": "P2_13", "share_of_atoms": 0.278, "formation_energy_eV_per_atom": -0.481, "structure_is_from": "the Materials Project"}, {"formula": "SrGa2", "space_group": "P6/mmm", "share_of_atoms": 0.056, "formation_energy_eV_per_atom": -0.602, "structure_is_from": "the Materials Project"}], "energy_above_that_mixture_meV_per_atom": 147}, "notes_on_the_results": {"notes": ["DFT reaches this structure both by itself and after a learned potential has taken the relaxation's first steps. No distortion of lower symmetry was looked for, except any that an order of spins or orbitals brings, so the crystal may be unstable against one.", "The crystal's relaxation moved far from the starting structure.", "Another structure of this formula, one from Alexandria in space group P2_13, lies 128 meV per atom below the crystal. That structure has a formation energy of −0.334 eV per atom and 23.6 Å³ per atom, and is listed with 12 atoms in its primitive cell. On its own mesh of k-points, that structure's gap is zero in r²SCAN.", "No lower state came from starting with parallel spins."]}, "run_times": {"relaxation_and_ground_state": ["The learned potential PET-MAD, first guess at the structure, which DFT may not use (9 atoms): 9 s on 4 vCPUs (AMD EPYC).", "r²SCAN single point, 6 runs (9 atoms): from 8 s (225 k-points, light settings) to 19 s (588 k-points) on 4 vCPUs, summing to 86 s.", "r²SCAN relaxation, 3 runs (9 atoms): from 13 s (112 k-points, 3 steps) to 31 s (128 k-points, 10 steps) on 4 vCPUs, summing to 62 s.", "r²SCAN relaxation (9 atoms, 588 k-points, 4 steps): 12 s on 16 vCPUs (AMD EPYC).", "r²SCAN single point with band energies (9 atoms, 270 k-points, bands at 120 k-points): 14 s on 16 vCPUs (AMD EPYC).", "Together these used 17 vCPU-minutes."]}}